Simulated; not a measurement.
{"formula": "HfCrSi", "space_group": "P-62m", "property": "Bader charges", "method": {"name": "r²SCAN, with Bader's analysis of the density", "program": "our DFT code", "known_error": "In our tests on over 100 crystals, our DFT code's and VASP's mean charges of an element differed by 0.01 e in the median, and by about 0.3 e at most, in perchlorates, where our DFT code's match a calculation with all the electrons."}, "notes": ["Sites are numbered by element in the order of the structure's list, and are given only where an element's atoms differ by 0.05 e or more.", "A Bader charge is not an oxidation state: in a salt it's usually smaller, and in an alloy it also counts how the atoms share the space.", "Our own script averages the atoms' charges, and gives any maximum of the density on a bond between two like atoms of a non-metal or metalloid to those atoms.", "Electrons between the atoms, as in an electride, count as an atom's unless the density has a maximum there.", "The values leave out spin–orbit coupling.", "The remaining notes are on the crystal's structure and ground state.", "r²SCAN puts the magnetic metals Cr, Fe and Co too low in energy beside many of their compounds, so one that has been made can seem unstable, most of all where that element is among its competing phases.", "r²SCAN can give a metal moments that are too large, or that the real one lacks, and can choose the wrong order."], "caution": "The crystal's structure or ground state is in some doubt; see the notes after the results.", "values": {"mean_charges_e": {"Hf": 1.43, "Cr": 0.21, "Si": -1.65}, "charges_of_unlike_sites_e": {"Si1": -1.42, "Si2": -1.76}, "mean_basin_volumes_Å3": {"Hf": 14.0, "Cr": 13.2, "Si": 19.5}}, "structure": {"cell": {"a": 6.691, "c": 3.614}, "sites": [["Hf", "3f", 0.4099, 0, 0], ["Cr", "3g", 0.7564, 0, 0.5], ["Si", "1a", 0, 0, 0], ["Si", "2d", "1/3", "2/3", 0.5]], "relaxed_in": "r²SCAN", "starting_structure": "a calculated one from the Open Quantum Materials Database"}, "ground_state": {"method": "r²SCAN", "program": "our DFT code", "energy_above_hull_meV_per_atom": 22, "magnetic_order": "ferromagnetic"}, "notes_on_the_results": {"notes": ["The remaining notes are on the crystal's structure and ground state.", "The crystal lies 22 meV per atom above another structure of this formula, one built by analogy with a form of HfVSi, in space group P4/nmm.", "Another structure of this formula, one from the Materials Project in space group Pnma, lies 11 meV per atom below the crystal."]}, "run_times": {"this_property": ["Our DFT code, r²SCAN single point with Bader charges (9 atoms, 896 k-points, spin-polarised): 1.8 min on 4 vCPUs (AMD EPYC)."]}}